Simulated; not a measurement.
{"formula": "Ca2NiIr3As4", "space_group": "P-4m2", "property": "relaxed structure and formation energy", "method": {"name": "r²SCAN", "program": "dft", "known_error": "On compounds other than oxides and halides in our tests, it missed measured formation enthalpies by 0.06 eV per atom and volumes by 1.6% on average. Its competing phases and elements may have used any of our builds. Put on one zero, their energies agreed within 0.13 meV per atom in nine of ten, but about one magnetic run in fifty ended in another state."}, "notes": ["A learned potential took the relaxation's first steps, and DFT finished it. No distortion of lower symmetry was looked for, except any that an order of spins or orbitals brings, so the crystal may be unstable against one.", "The values with spin–orbit coupling rest on a further run, with no atom moved. All the others leave it out.", "The hull is built from a list of measured and predicted phases of these elements, in the same method. Most of those were relaxed by a learned potential and then loosely by DFT, which in a few left the potential's cell as it was.", "In our tests the cohesive energies of 22 transition metals missed by 0.4 eV per atom on average, and a compound carries its elements' errors in proportion.", "The states at the Fermi level are averaged over about 0.1 eV.", "A label such as Ir1 counts that element's sites, in the structure's order.", "Our list of phases has no other structure of this formula, so none was compared."], "structure": {"cell": {"a": 4.289, "c": 9.71}, "sites": [["Ca", "2g", 0, 0.5, 0.2532], ["Ni", "1a", 0, 0, 0], ["Ir", "1b", 0.5, 0.5, 0], ["Ir", "2g", 0, 0.5, 0.6202], ["As", "1c", 0.5, 0.5, 0.5], ["As", "1d", 0, 0, 0.5], ["As", "2g", 0, 0.5, 0.8714]], "relaxed_in": "r²SCAN", "before_relaxation": {"source": "a calculated one from the Alexandria database", "space_group": "P-4m2", "cell": {"a": 4.289, "c": 9.959}, "sites": [["Ca", "2g", 0, 0.5, 0.2506], ["Ni", "1a", 0, 0, 0], ["Ir", "1b", 0.5, 0.5, 0], ["Ir", "2g", 0, 0.5, 0.626], ["As", "1c", 0.5, 0.5, 0.5], ["As", "1d", 0, 0, 0.5], ["As", "2g", 0, 0.5, 0.8719]]}}, "values": {"formation_energy_eV_per_atom": -0.636, "energy_above_hull_meV_per_atom": 93, "cohesive_energy_eV_per_atom": 4.8, "band_gap_eV": 0.0, "states_at_fermi_level_per_eV_per_atom": 0.43, "unenhanced_sommerfeld_coefficient_mJ_per_K2_per_mol_of_atoms": 1.01, "density_g_per_cm3": 9.44, "volume_Å3_per_atom": 17.86, "magnetic_order": "none", "formation_energy_with_spin_orbit_eV_per_atom": -0.631, "band_gap_with_spin_orbit_eV": 0.0, "states_at_fermi_level_with_spin_orbit_per_eV_per_atom": 0.41, "dimensions_of_bonding": 3, "is_polar": false, "nearest_neighbours_Å": {"Ir–As": 2.44, "Ni–As": 2.48, "Ca–As": 3.22}, "neighbours": {"Ca": "8 As (4 at 3.22 and 4 at 3.27 Å), 2 Ni at 3.26 Å and 6 Ir (2 at 3.26 and 4 at 3.27 Å) [1 more As at 3.71 Å]", "Ni": "4 As at 2.48 Å and 4 Ir at 3.03 Å [NiAs₄ tetrahedron, angles 105 to 120°]", "Ir1": "4 As at 2.48 Å and 4 Ni at 3.03 Å [IrAs₄ tetrahedron, angles 105 to 120°]", "Ir2": "5 As at 2.44 Å [distorted IrAs₅ square pyramid]", "As1 and As2": "4 Ir at 2.44 Å and 4 Ca at 3.22 Å", "As3": "3 Ir (1 at 2.44 and 2 at 2.48 Å), 2 Ni at 2.48 Å and 4 Ca at 3.27 Å"}, "shortest_distances_of_other_pairs_Å": {"Ir–Ir": 3.83}, "lowest_mixture_of_other_formulas": [{"formula": "Ca4Ir8As7", "space_group": "P2_1/m", "share_of_atoms": 0.62, "formation_energy_eV_per_atom": -0.728, "structure_is_from": "the Materials Project"}, {"formula": "CaNi3As2", "space_group": "C2/m", "share_of_atoms": 0.2, "formation_energy_eV_per_atom": -0.635, "structure_is_from": "Alexandria"}, {"formula": "IrAs2", "space_group": "P2_1/c", "share_of_atoms": 0.117, "formation_energy_eV_per_atom": -0.555, "structure_is_from": "the Materials Project"}, {"formula": "Ca4As3", "space_group": "Pbam", "share_of_atoms": 0.063, "formation_energy_eV_per_atom": -1.372, "structure_is_from": "the Materials Project"}], "energy_above_that_mixture_meV_per_atom": 93}, "notes_on_the_results": {"notes": ["Through its 8 As, Ca shares faces with 4 Ca and 5 Ir, edges with 4 Ca, 2 Ni and 2 Ir, and corners with 4 Ca, 4 Ni and 8 Ir. Through its 4 As, Ni shares edges with 4 Ca and 4 Ir, and corners with 8 Ca, 4 Ni (Ni–As–Ni 120°) and 4 Ir. Through its 4 As, Ir1 shares edges with 4 Ca and 4 Ni, and corners with 8 Ca and 8 Ir (Ir–As–Ir 120°). Through its 5 As, Ir2 shares faces with 5 Ca, edges with 4 Ir, and corners with 4 Ca, 2 Ni and 6 Ir (Ir–As–Ir 120 to 123°).", "The formation energy is relative to fcc Ca, ferromagnetic fcc Ni, fcc Ir and black As (not its usual form).", "No lower state came from starting with parallel or opposed spins."]}, "run_times": {"relaxation_and_ground_state": ["The learned potential PET-OMat, first guess at the structure, which DFT may not use (10 atoms): 5 s on 4 vCPUs (AMD EPYC).", "r²SCAN single point, 9 runs (10 atoms): from 9 s (196 k-points, light settings) to 38 s (64 k-points, spin-polarised) on 4 vCPUs (Intel Xeon), summing to 3.3 min.", "r²SCAN single point, 3 runs (20 atoms, spin-polarised, light settings): from 25 s (100 k-points) to 37 s (98 k-points) on 16 vCPUs (Intel Xeon), summing to 97 s.", "r²SCAN relaxation (10 atoms, 200 k-points, 7 steps): 31 s on 4 vCPUs (Intel Xeon).", "r²SCAN single point with band energies (10 atoms, 256 k-points, bands at 126 k-points): 12 s on 16 vCPUs (Intel Xeon).", "r²SCAN single point with density of states (10 atoms, 147 k-points, 1,176-point k-mesh for the density of states): 34 s on 4 vCPUs (Intel Xeon).", "r²SCAN+SOC single point with density of states (10 atoms, 147 k-points, 1,176-point k-mesh for the density of states): 33 s on 16 vCPUs (Intel Xeon).", "Together these used 56 vCPU-minutes."]}}